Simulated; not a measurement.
{"formula": "Na3BaAs2", "space_group": "Immm", "property": "band gap", "method": {"name": "HSE06, without phonons or spin–orbit coupling, but for the values that name the coupling", "program": "dft", "known_error": "In our tests on 150 semiconductors to which it gave 1 to 4 eV, HSE06 missed the measured gap by 0.3 eV on average, and was up to about 1 eV too narrow in ionic ones."}, "notes": ["HSE06's band edges were sought on its k-mesh, at points where the ground state's bands lie at or near their edges, and where its own levels pointed to a narrower gap. So a place that symmetry doesn't fix is usually taken from those bands, and is only rough.", "In our tests on 16 gaps under 4 eV, HSE06 with the coupling was 0.2 eV narrower than measured on average, and it can be 1 eV narrower in an ionic crystal.", "Coordinates of k are in the reciprocal axes of the conventional cell."], "structure": {"cell": {"a": 4.762, "b": 8.958, "c": 15.134}, "sites": [["Na", "4g", 0, 0.3409, 0], ["Na", "8l", 0, 0.1883, 0.336], ["Ba", "4i", 0, 0, 0.1362], ["As", "4h", 0, 0.3619, 0.5], ["As", "4j", 0.5, 0, 0.3069]], "relaxed_in": "r²SCAN+rVV10", "starting_structure": "a calculated one from the Alexandria database"}, "values": {"band_gap_eV": 1.46, "gap_type": "indirect, but nearly direct", "valence_top_at": "zone-boundary point k = (0, 0, 1)", "conduction_bottom_at": "near k = (0, 0.32, 0)", "least_direct_gap_eV": 1.48, "least_direct_gap_at": "near k = (0, 0.32, 0)", "band_gap_with_spin_orbit_eV": 1.4}, "ground_state": {"method": "r²SCAN+rVV10", "program": "dft", "energy_above_hull_meV_per_atom": 31, "band_gap_eV": 1.2, "magnetic_order": "none"}, "notes_on_the_results": {"notes": ["The gap with spin–orbit coupling is HSE06's, less the 0.06 eV that the coupling takes from the gap in r²SCAN on this structure."]}, "run_times": {"this_property": ["HSE06 single point with band energies (12 atoms, 48 k-points, bands at 3 k-points): 44 s on 16 vCPUs (Intel Xeon).", "r²SCAN single point, 2 runs (12 atoms): 9 s (45 k-points) and 16 s (135 k-points) on 4 vCPUs (Intel Xeon).", "r²SCAN single point with band energies, 2 runs (12 atoms, 45 k-points): 15 s (bands at 22 k-points) and 17 s (bands at 43 k-points) on 4 vCPUs (Intel Xeon).", "r²SCAN+SOC single point with band energies (12 atoms, 45 k-points, with a search for the band edges over many further k-points): 27 s on 16 vCPUs (Intel Xeon).", "Together these used 23 vCPU-minutes.", "Of these, the runs added for a study of the band edges with spin–orbit coupling (methods run: r²SCAN, r²SCAN+SOC) used 11 vCPU-minutes.", "A calculation may also rest on runs that weren't added for it."]}}